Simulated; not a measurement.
{"material": "amorphous Ti₀.₇Si₀.₃O₁.₂₂N₀.₅₂ on Ge", "family": "amorphous insulators on silicon, germanium and other cubic channels", "design": {"channel": "Ge", "host": "Ti", "guest": "Si", "share": 0.3, "nitrogen": 0.3}, "what": "one cell of amorphous Ti₀.₇Si₀.₃O₁.₂₂N₀.₅₂", "formula": "Ti28N20O50Si12", "method": "Quenched from the melt with the learned potential PET-MAD, which also gave the vibrations, and relaxed with its cell in r²SCAN (our DFT code). The gap with vibrations is from one snapshot, so its difference from the gap at rest is noisy. A gap is at Γ. It passes over one filled level for every 20 anions, and up to as many empty ones that are spread over fewer than ten atoms. The number of empty levels that are passed over is 0 in r²SCAN, 0 in HSE06, and in dielectric-dependent PBE0 0 at rest and 1 in the snapshot. So those four gaps may not all end on the same level. With no empty level passed over in each, and the same filled ones, the gaps would be 2.53, 3.51, 3.82 and 3.62 eV. Our DFT code is version 0.2.0, and VASP is version 6.6.1, in our patched build r10. PET-MAD gives forces in two ways, as the gradient of its energy and by a quicker direct prediction, which needn't agree with it. This cell was quenched with the gradient, and the glasses in the method's own check against measurements with the direct forces. The optical permittivity is from r²SCAN in VASP.", "check_against_measurements": {"summary": "This method failed its check, against internal photoemission from one group on 12 channels and photoemission from seven groups on silicon. Between channels, a change in the insulator's conduction edge over the channel's valence edge was 0.68 eV off (root mean square), where 0.5 was allowed and predicting no change gives 0.70. A change of insulator was 0.69 eV off for electrons, against 0.64, and 0.87 for holes, against 0.92. Without silica, both were about twice as far off as predicting no change. Against internal photoemission, the conduction edges of insulators other than silica lay 0.5 eV too low on silicon, on average, and 0.5 eV too high on germanium. Barriers for holes were 0.7 eV too high on average, and Al₂O₃'s and HfO₂'s on silicon 0.9 to 2.3 eV too high. Nine of the alloy channels weren't compared, SiGe among them. The channel's gap, which the barrier for electrons subtracts, is unchecked, as are the density, the permittivity and the bonds.", "properties": {}}, "caveats": ["By our own rule, a cell is partly crystallised if its cations' strongest Bragg peak is over half a perfect crystal's. Glassy ones have 0.15 to 0.4 of it, and some lie between.", "The hybrid's gaps of these glasses can miss those of real films by about 2 eV either way. Silica's is 9.9 eV against a measured 8.9 (Afanas'ev and Stesmans, 2000)."], "quench_ps": 13.8, "partly_crystallised": false, "density_g_cm3": 3.291, "optical_permittivity_zz": 5.07, "gap_ev": {"r2scan": 2.529, "hse06": 3.512, "dielectric_dependent_pbe0": 3.822, "dielectric_dependent_pbe0_with_vibrations": 3.635}, "cations": {"Si": {"anions_around": 4.0, "median_bond_angstrom": 1.658}, "Ti": {"anions_around": 5.25, "median_bond_angstrom": 1.937}}, "largest_force_left_ev_angstrom": 0.053, "structure_from_learned_potential": {"lattice_angstrom": [[11.183, 0.0, 0.0], [0.0, 11.183, 0.0], [0.0, 0.0, 11.183]], "sites_fractional": [["Si", 0.7333, 0.9135, 0.4631], ["O", 0.1623, 0.4619, 0.8386], ["O", 0.6682, 0.2059, 0.4826], ["Si", 0.1316, 0.4313, 0.5551], ["N", 0.91, 0.1598, 0.5616], ["N", 0.5351, 0.4053, 0.1839], ["N", 0.5031, 0.1251, 0.6467], ["Ti", 0.6338, 0.8123, 0.8738], ["O", 0.8749, 0.9148, 0.4456], ["O", 0.3339, 0.9043, 0.3218], ["O", 0.3199, 0.8614, 0.0598], ["O", 0.7044, 0.3483, 0.9772], ["O", 0.5382, 0.6295, 0.5555], ["N", 0.032, 0.1996, 0.8147], ["Ti", 0.353, 0.9143, 0.8935], ["Si", 0.7957, 0.259, 0.5305], ["Ti", 0.17, 0.7801, 0.0663], ["O", 0.449, 0.4927, 0.9492], ["Si", 0.5627, 0.9813, 0.6499], ["Ti", 0.1644, 0.9026, 0.3265], ["O", 0.5897, 0.9469, 0.7916], ["Si", 0.2811, 0.2471, 0.0909], ["Ti", 0.0853, 0.6104, 0.3032], ["O", 0.5642, 0.2551, 0.8433], ["Ti", 0.0708, 0.1445, 0.5017], ["O", 0.1336, 0.3029, 0.4787], ["O", 0.4173, 0.5657, 0.7319], ["N", 0.1875, 0.9464, 0.8759], ["O", 0.8235, 0.4088, 0.1764], ["Ti", 0.8818, 0.544, 0.68], ["Ti", 0.386, 0.8093, 0.4669], ["O", 0.5696, 0.1374, 0.2309], ["N", 0.1328, 0.7449, 0.6997], ["O", 0.0028, 0.4206, 0.9889], ["Ti", 0.7293, 0.2809, 0.8103], ["Ti", 0.0201, 0.3662, 0.8159], ["N", 0.9072, 0.6721, 0.8002], ["Ti", 0.1669, 0.9139, 0.7068], ["O", 0.1107, 0.9294, 0.1729], ["N", 0.4869, 0.8683, 0.5784], ["N", 0.1691, 0.1491, 0.0627], ["Ti", 0.8379, 0.4396, 0.0197], ["Si", 0.6206, 0.0065, 0.217], ["N", 0.4298, 0.2322, 0.0647], ["N", 0.658, 0.5518, 0.3558], ["Si", 0.531, 0.229, 0.5303], ["Ti", 0.5077, 0.5461, 0.2743], ["Ti", 0.8085, 0.4718, 0.3233], ["Ti", 0.1533, 0.7087, 0.5422], ["O", 0.815, 0.5971, 0.0111], ["Ti", 0.3139, 0.4374, 0.7802], ["N", 0.2848, 0.2767, 0.2429], ["O", 0.6617, 0.9617, 0.3489], ["Ti", 0.868, 0.9516, 0.1062], ["Ti", 0.8916, 0.7663, 0.3628], ["Si", 0.9793, 0.7668, 0.7048], ["O", 0.1325, 0.0699, 0.6273], ["Ti", 0.466, 0.7227, 0.7075], ["O", 0.5282, 0.9042, 0.1685], ["N", 0.2515, 0.6391, 0.9929], ["O", 0.7877, 0.818, 0.9582], ["O", 0.2193, 0.8635, 0.5141], ["O", 0.0122, 0.7367, 0.016], ["N", 0.4739, 0.7479, 0.9057], ["O", 0.4536, 0.6484, 0.1289], ["O", 0.9149, 0.0709, 0.2054], ["N", 0.1171, 0.0552, 0.3666], ["O", 0.3397, 0.8454, 0.744], ["N", 0.918, 0.5989, 0.3214], ["O", 0.8432, 0.3555, 0.4334], ["O", 0.7929, 0.1371, 0.7972], ["O", 0.0622, 0.7708, 0.3858], ["Ti", 0.0946, 0.0813, 0.9307], ["N", 0.9783, 0.9185, 0.7179], ["O", 0.6348, 0.7241, 0.7446], ["Ti", 0.1611, 0.3608, 0.3079], ["Ti", 0.1564, 0.497, 0.0172], ["O", 0.8686, 0.8227, 0.217], ["O", 0.4042, 0.4854, 0.3861], ["O", 0.9545, 0.6877, 0.5799], ["O", 0.9595, 0.0104, 0.9809], ["O", 0.5084, 0.3652, 0.5831], ["O", 0.3218, 0.6713, 0.5425], ["O", 0.7495, 0.3232, 0.6545], ["O", 0.203, 0.7249, 0.2173], ["O", 0.7209, 0.762, 0.4558], ["O", 0.2514, 0.3742, 0.0229], ["O", 0.8551, 0.4198, 0.8239], ["Si", 0.4529, 0.1782, 0.7851], ["Ti", 0.9334, 0.0861, 0.7161], ["O", 0.4467, 0.2201, 0.4152], ["N", 0.2681, 0.4391, 0.621], ["O", 0.0421, 0.2704, 0.2579], ["N", 0.1351, 0.5313, 0.4371], ["Ti", 0.5286, 0.3551, 0.0183], ["O", 0.6945, 0.9762, 0.5859], ["Ti", 0.4636, 0.2605, 0.2513], ["Si", 0.666, 0.627, 0.4884], ["Ti", 0.4158, 0.4977, 0.5503], ["Si", 0.8854, 0.7078, 0.9468], ["N", 0.0143, 0.4409, 0.6518], ["O", 0.7168, 0.0031, 0.1085], ["O", 0.4618, 0.7222, 0.3378], ["O", 0.7595, 0.5592, 0.5753], ["Si", 0.4077, 0.6306, 0.988], ["O", 0.4061, 0.0667, 0.8655], ["O", 0.1319, 0.4926, 0.1919], ["Ti", 0.4089, 0.8077, 0.2021], ["Ti", 0.0692, 0.1109, 0.2096], ["O", 0.3475, 0.2779, 0.7873]]}, "structure_after_r2scan": {"lattice_angstrom": [[11.37, 0.14, 0.146], [0.14, 10.922, 0.236], [0.146, 0.236, 11.214]], "sites_fractional": [["Si", 0.7227, 0.9143, 0.459], ["O", 0.1527, 0.4655, 0.8403], ["O", 0.6745, 0.2094, 0.4906], ["Si", 0.1312, 0.429, 0.557], ["N", 0.9142, 0.1547, 0.5769], ["N", 0.5343, 0.4088, 0.1817], ["N", 0.4989, 0.1301, 0.6484], ["Ti", 0.6321, 0.8043, 0.8666], ["O", 0.8622, 0.9224, 0.4426], ["O", 0.3257, 0.907, 0.3047], ["O", 0.3195, 0.8611, 0.0584], ["O", 0.7042, 0.341, 0.9814], ["O", 0.5366, 0.6287, 0.5548], ["N", 0.0427, 0.1904, 0.8209], ["Ti", 0.3574, 0.9092, 0.8907], ["Si", 0.7989, 0.256, 0.5407], ["Ti", 0.1655, 0.7827, 0.0453], ["O", 0.4554, 0.4954, 0.9513], ["Si", 0.5513, 0.9812, 0.6435], ["Ti", 0.1577, 0.9007, 0.3155], ["O", 0.5729, 0.9403, 0.785], ["Si", 0.285, 0.251, 0.0938], ["Ti", 0.078, 0.6138, 0.2966], ["O", 0.566, 0.2485, 0.8458], ["Ti", 0.0728, 0.1396, 0.5078], ["O", 0.1437, 0.297, 0.4881], ["O", 0.4077, 0.5734, 0.73], ["N", 0.1839, 0.928, 0.8882], ["O", 0.8211, 0.3944, 0.1841], ["Ti", 0.8783, 0.536, 0.6795], ["Ti", 0.3839, 0.8162, 0.4549], ["O", 0.5893, 0.1531, 0.2204], ["N", 0.1332, 0.7325, 0.6915], ["O", 0.0028, 0.4077, 0.9958], ["Ti", 0.7293, 0.2743, 0.8185], ["Ti", 0.0199, 0.3606, 0.8218], ["N", 0.9107, 0.657, 0.7995], ["Ti", 0.1649, 0.9027, 0.7163], ["O", 0.0912, 0.949, 0.1692], ["N", 0.4791, 0.8701, 0.5717], ["N", 0.1731, 0.1568, 0.0663], ["Ti", 0.8391, 0.4251, 0.0275], ["Si", 0.629, 0.0137, 0.2091], ["N", 0.4319, 0.232, 0.0691], ["N", 0.6585, 0.5478, 0.3569], ["Si", 0.5358, 0.2329, 0.5304], ["Ti", 0.5119, 0.5492, 0.2731], ["Ti", 0.8104, 0.4684, 0.325], ["Ti", 0.1577, 0.7043, 0.5324], ["O", 0.8189, 0.5872, 0.0192], ["Ti", 0.3043, 0.4479, 0.7794], ["N", 0.2856, 0.2756, 0.2452], ["O", 0.65, 0.96, 0.3445], ["Ti", 0.894, 0.9712, 0.1243], ["Ti", 0.8923, 0.769, 0.3749], ["Si", 0.9811, 0.7561, 0.7027], ["O", 0.1381, 0.0593, 0.6313], ["Ti", 0.4687, 0.7264, 0.704], ["O", 0.5304, 0.9259, 0.1539], ["N", 0.2523, 0.6416, 0.9874], ["O", 0.7783, 0.8036, 0.941], ["O", 0.2181, 0.8616, 0.4985], ["O", 0.0111, 0.7252, 0.0059], ["N", 0.4711, 0.7497, 0.9035], ["O", 0.4505, 0.6527, 0.1277], ["O", 0.9191, 0.1121, 0.1954], ["N", 0.1101, 0.0536, 0.3693], ["O", 0.3346, 0.847, 0.7414], ["N", 0.9157, 0.5988, 0.3228], ["O", 0.8494, 0.3549, 0.4422], ["O", 0.797, 0.1272, 0.8101], ["O", 0.06, 0.7706, 0.3887], ["Ti", 0.1006, 0.0755, 0.9435], ["N", 0.9814, 0.9091, 0.7257], ["O", 0.6334, 0.7159, 0.7402], ["Ti", 0.1684, 0.3665, 0.316], ["Ti", 0.1484, 0.5001, 0.0152], ["O", 0.885, 0.8293, 0.2264], ["O", 0.4056, 0.4875, 0.3826], ["O", 0.9474, 0.6888, 0.5785], ["O", 0.9609, 0.0035, 0.9754], ["O", 0.5076, 0.37, 0.5793], ["O", 0.3231, 0.6709, 0.5225], ["O", 0.7509, 0.3216, 0.6626], ["O", 0.1785, 0.735, 0.2058], ["O", 0.7184, 0.7601, 0.4555], ["O", 0.255, 0.3836, 0.0236], ["O", 0.8565, 0.4086, 0.8301], ["Si", 0.4538, 0.1818, 0.7876], ["Ti", 0.9379, 0.079, 0.7334], ["O", 0.4594, 0.2172, 0.4144], ["N", 0.263, 0.4479, 0.6212], ["O", 0.0438, 0.2865, 0.2782], ["N", 0.1349, 0.5304, 0.4337], ["Ti", 0.5319, 0.3543, 0.019], ["O", 0.6822, 0.974, 0.5815], ["Ti", 0.4664, 0.2612, 0.2508], ["Si", 0.6645, 0.622, 0.488], ["Ti", 0.4124, 0.5038, 0.545], ["Si", 0.8838, 0.6983, 0.9427], ["N", 0.0138, 0.434, 0.6545], ["O", 0.7372, 0.9985, 0.1154], ["O", 0.4691, 0.7319, 0.3298], ["O", 0.7574, 0.5541, 0.5764], ["Si", 0.4068, 0.6315, 0.9898], ["O", 0.3978, 0.069, 0.8686], ["O", 0.1325, 0.4949, 0.1904], ["Ti", 0.4178, 0.8212, 0.1909], ["Ti", 0.0735, 0.1329, 0.2157], ["O", 0.3528, 0.2889, 0.7916]]}, "run_times": ["r²SCAN and HSE06 on the channel's crystal in our DFT code (8 atoms): 44 s on 16 vCPUs (Intel Xeon).", "melt and quench of the insulator on the channel with PET-MAD, 10 runs (239 atoms): 668 to 1,342 s each on 16 vCPUs (AMD EPYC, Intel Xeon).", "r²SCAN relaxation of the stack in our DFT code, 10 runs (239 atoms): 258 to 755 s each on 16 vCPUs (AMD EPYC, Intel Xeon).", "melt, quench and vibrations of the glass with PET-MAD, on its energy's gradient, 6 runs (110 atoms): 3,798 to 5,255 s each on 4 vCPUs (AMD EPYC, Intel Xeon).", "r²SCAN relaxation of the glass in our DFT code, 6 runs (110 atoms): 140 to 404 s each on 16 vCPUs (AMD EPYC, Intel Xeon).", "levels of the glass in our DFT code, once with HSE06 and twice with dielectric-dependent PBE0, 6 runs (110 atoms): 355 to 1,153 s each on 16 vCPUs (AMD EPYC, Intel Xeon)."]}